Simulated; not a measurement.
{"formula": "EuTe", "space_group": "Fm-3m", "property": "the elastic constants, and the bulk, shear and Young's moduli", "method": {"name": "small strains, starting from the crystal as relaxed in rev-vdW-DF2", "program": "VASP 6.6.1", "run_in": "rev-vdW-DF2", "as_run": ["VASP strained the relaxed crystal, in rev-vdW-DF2."], "in_general": "The cell is strained slightly along each independent direction, its atoms are relaxed, and the elastic constants are read from the stresses, in the ground state's own method and magnetic order. The moduli are Hill's means for a dense polycrystal at 0 K. They say how a perfect crystal gives at first, and nothing of when it yields or breaks. Our DFT code, VASP or ABINIT gives the forces and stresses, and our own scripts fit the constants to them. Outside our DFT code they also relax the atoms, and they correct VASP's stress for its cutoff.", "caveats": ["The ground state's runs didn't search the filling of the open d or f shell, so a state of lower energy, perhaps with a gap, may have been missed."]}, "notes": ["VASP strained the relaxed crystal, in rev-vdW-DF2."], "caution": "Some of these results are doubtful; see the notes after them.", "structure": {"cell": {"a": 6.464}, "sites": [["Eu", "4a", 0, 0, 0], ["Te", "4b", 0.5, 0.5, 0.5]], "relaxed_in": "rev-vdW-DF2", "starting_structure": "a measured one from the Crystallography Open Database"}, "values": {"bulk_modulus_in_GPa": 37, "shear_modulus_in_GPa": 25, "Young's_modulus_in_GPa": 62}, "notes_on_the_results": {"notes": ["Elastic constants in GPa (atoms relaxed under strains of about 2%): C₁₁ = 104, C₁₂ = 3.7, C₄₄ = 15.6.", "A polycrystal, by Hill's mean: bulk modulus 37.2 GPa, shear modulus 25.5 GPa, Young's modulus 62.2 GPa, Poisson's ratio 0.22. The crystal is so anisotropic that the mean is only a rough guide, since Reuss's and Voigt's bounds put the shear modulus between 21.5 and 29.4 GPa."]}, "run_times": {"this_calculation": ["The learned potential PET-OMat, finite-difference Hessian to precondition DFT's relaxation, 3 runs (2 atoms): 1 s each on 4 vCPUs (AMD EPYC), summing to 3 s.", "VASP, rev-vdW-DF2 relaxation in a fixed cell for the elastic constants, 3 runs (2 atoms, 18×18×18 k-mesh, spin-polarised, 1 step): 2.5 to 6.8 min each on 16 vCPUs (AMD EPYC), summing to 16 min.", "Together these used 4.2 vCPU-hours."]}}